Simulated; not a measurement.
{"material": "amorphous Ge₆Te₅₉Se₃₅", "nominal_atomic_percent": {"Ge": 6.0, "Se": 35.0, "Te": 59.0}, "how_its_cells_were_made": "A learned potential (a NEP) cooled 6 melts of about 100 atoms (starting temperature 1200 K) at 0.7 K/ps, under 0.3 GPa, and another, PET-MAD, annealed them. VASP, in r²SCAN+rVV10 without spin, then relaxed each glass's atoms and volume at 0 K. The melts were cooled under a load, which was chosen to bring six trial glasses near their measured densities. So fast a quench leaves more disorder than a real glass has, and the composition may really crystallise or unmix.", "cell": "Number 1 of 6. One cell's values scatter about the glass's.", "atoms_in_the_cell": {"Ge": 6, "Se": 35, "Te": 59}, "structure": {"method": "A learned potential's quench, last relaxed in r²SCAN+rVV10 by our DFT code.", "cubic_cell_side_angstrom": 14.998, "positions_angstrom": {"Ge": [[11.45, 5.15, 13.12], [14.88, 0.19, 14.07], [8.19, 10.41, 7.41], [5.34, 5.49, 8.98], [13.26, 2.77, 13.96], [14.28, 7.56, 12.71]], "Se": [[14.25, 1.38, 8.98], [4.3, 12.16, 2.79], [12.08, 7.05, 11.9], [11.96, 3.11, 11.98], [2.01, 1.69, 6.59], [14.81, 9.16, 11.06], [12.67, 4.75, 0.13], [7.1, 12.32, 8.36], [9.96, 11.01, 5.95], [14.83, 13.53, 4.63], [6.67, 5.23, 10.97], [3.28, 8.21, 0.2], [1.48, 14.03, 0.47], [8.56, 14.6, 5.47], [11.76, 9.51, 8.97], [2.94, 7.13, 5.73], [9.1, 5.27, 13.37], [0.64, 5.65, 12.84], [4.13, 10.93, 10.15], [12.78, 0.74, 0.09], [14.39, 8.59, 14.84], [11.65, 12.01, 2.93], [11.16, 6.17, 8.12], [14.65, 13.81, 12.12], [10.63, 10.63, 12.41], [4.18, 2.05, 7.38], [6.65, 9.05, 6.19], [9.06, 2.18, 0.38], [0.24, 2.72, 2.65], [11.71, 11.44, 14.34], [0.57, 2.4, 13.51], [13.81, 6.82, 3.08], [1.01, 4.8, 7.79], [13.22, 0.28, 4.54], [4.49, 7.63, 9.29]], "Te": [[2.79, 11.25, 4.66], [8.76, 3.94, 10.2], [3.37, 9.94, 12.37], [7.49, 9.85, 3.85], [14.19, 10.98, 13.97], [3.34, 0.73, 0.91], [3.23, 14.05, 12.55], [3.47, 5.78, 14.54], [6.66, 5.11, 6.83], [9.09, 7.91, 12.98], [8.4, 11.08, 0.78], [12.04, 3.86, 7.7], [5.64, 6.16, 3.12], [10.13, 12.93, 11.01], [5.39, 2.22, 11.15], [2.51, 9.06, 7.22], [10.67, 14.91, 6.81], [6.75, 10.93, 10.53], [6.93, 13.48, 1.03], [8.94, 0.77, 2.74], [10.69, 8.5, 0.94], [14.07, 12.59, 2.37], [4.46, 12.0, 13.95], [13.01, 7.83, 7.09], [1.31, 14.22, 7.7], [0.46, 11.63, 8.94], [14.01, 2.79, 5.01], [1.52, 4.95, 2.64], [0.09, 9.1, 3.14], [9.19, 9.17, 9.51], [11.5, 11.95, 7.75], [7.17, 14.36, 13.28], [6.12, 9.42, 0.51], [6.35, 8.53, 12.84], [14.62, 5.87, 5.42], [3.58, 12.98, 6.72], [2.63, 6.61, 11.15], [9.78, 3.92, 5.35], [9.93, 14.61, 13.2], [0.42, 7.18, 9.4], [7.68, 2.74, 7.95], [6.83, 2.07, 14.23], [6.05, 5.33, 0.49], [12.82, 14.93, 10.59], [9.77, 0.57, 9.36], [4.8, 14.65, 10.37], [6.48, 12.46, 4.12], [0.03, 10.36, 6.56], [5.22, 0.44, 4.76], [6.39, 2.42, 3.16], [3.98, 3.93, 3.89], [11.1, 2.41, 3.46], [3.47, 3.54, 9.46], [14.31, 4.03, 9.57], [2.75, 7.98, 3.04], [2.67, 1.05, 3.66], [11.9, 9.44, 3.3], [8.89, 6.76, 2.3], [10.15, 6.64, 4.75]]}}, "density": {"method": "The volume that VASP's r²SCAN+rVV10 gave after the learned potential's quench.", "known_error": "It was about 4% under the measured density in 32 chalcogenide glasses and films.", "g_per_cm3": 5.28}, "thermal_conductivity": {"method": "Calculated by the harmonic theory of Allen and Feldman, in r²SCAN+rVV10 without spin, by our plane-wave PAW DFT code. That relaxed the cell's atoms again at its volume, to 0.003 eV/Å, and found its force constants by perturbation theory, at 300 eV and Γ. They were interpolated to 4×4×4 wavevectors. The long-ranged forces of the Born charges are left out in this cell, where the filled and empty levels at that k-point, which may be a defect's, lie within 0.5 eV, and the levels there are smeared by 0.05 eV. A mode's diffusivity sums its couplings to the others by the heat flux, and we gave that sum's delta function a Gaussian's standard deviation of 0.29 meV, which is four spacings of the lower half of the modes. The modes have Bose–Einstein statistics, and the structure is frozen at every temperature. Anharmonicity, the long free paths of sound waves, any electrons' heat and a film's interfaces are left out.", "known_error": "It usually reads low, and it failed its check on changes. For about 35 chalcogenide glasses and films at room temperature, it gave a median of about 0.75 of the measured value, and 0.6 to 1.15 for eight in ten. Most bulk selenides read about 0.7, as did Ge₂Sb₂Te₅, the best-measured film, while one laboratory's films and two Te-rich glasses mostly read high. It followed the changes among bulk Ge–Ga–Se glasses, but among like tellurides it did worse than assuming none. Other temperatures are unchecked, and many such glasses soften or crystallise below 600 K.", "at_300_k_w_per_m_k": 0.134, "along_x_y_and_z_at_300_k_w_per_m_k": [0.128, 0.15, 0.122], "by_temperature_w_per_m_k": {"100 K": 0.127, "150 K": 0.131, "200 K": 0.133, "250 K": 0.133, "300 K": 0.134, "400 K": 0.134, "500 K": 0.134, "600 K": 0.135}}, "run_times": ["r²SCAN+rVV10 relaxation, perturbation theory and Allen–Feldman sums in our DFT code (100 atoms): 2,958 s on 16 vCPUs (AMD EPYC)."]}